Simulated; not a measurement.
{"formula": "TiNb14Ir", "space_group": "Cmmm", "property": "Mössbauer parameters", "of": {"nucleus": "193Ir"}, "method": {"name": "r²SCAN", "program": "dft", "known_error": "These runs use the DFT code's usual PAW data, as the ground state did."}, "notes": ["The hyperfine field rests on the calculated magnetic order, leaves out its orbital and dipolar parts, which can be as large, and isn't given as a value. It has hardly been tested at this nucleus, and may be several times off.", "Spin–orbit coupling is left out, which can move the gradients at and beside Ir. In our tests it moved some heavy elements' by next to nothing, and Bi's in Bi₂Se₃ by over half.", "The gradients are those of the magnetic state, whose order, uneven filling of the orbitals or slight distortion can give a site a gradient or an asymmetry that the structure's symmetry forbids."], "caution": "The crystal's structure or ground state is in some doubt; see the notes after the results.", "structure": {"cell": {"a": 6.574, "b": 9.277, "c": 9.246}, "sites": [["Ti", "2a", 0, 0, 0], ["Nb", "2c", 0.5, 0, 0.5], ["Nb", "2d", 0, 0, 0.5], ["Nb", "4e", 0.25, 0.25, 0], ["Nb", "4f", 0.25, 0.25, 0.5], ["Nb", "8n", 0, 0.2472, 0.2451], ["Nb", "8o", 0.2523, 0, 0.2454], ["Ir", "2b", 0.5, 0, 0]], "relaxed_in": "r²SCAN", "starting_structure": "a calculated one from the Alexandria database"}, "values": {"sites": {"Ir": {"isomer_shift_mm_per_s": 1.56, "quadrupole_splitting_mm_per_s": 0.37, "Vzz_1e21_V_per_m2": 2.36, "asymmetry": 0.3, "Vzz_axis": "along c", "contact_hyperfine_field_T": null}}}, "ground_state": {"method": "r²SCAN", "program": "dft", "energy_above_hull_meV_per_atom": 30, "magnetic_order": "ferromagnetic", "kind_of_order_is_decided_in_this_method": false}, "notes_on_the_results": {"notes": ["The parameters are for atoms at rest. Velocities are for the γ ray of 73 keV. The splitting has the sign of eQVzz, for the ground level's tabulated quadrupole moment Q of +751 mb (Stone, IAEA, INDC(NDS)-0833, 2021).", "At Ir, a coarser mesh of k-points changes the quadrupole splitting by 0.08 mm/s.", "At Ir the calculation gives a contact hyperfine field of −9.6 T, counted as positive along the crystal's net spin moment.", "By Löwdin's projections in the DFT code, Ir's d orbitals hold 7.81 electrons, and dxy + dx²−y² − (dxz + dyz)/2 − dz² is −0.01, with z along the axis of Vzz. These counts move charge from anions to cations, so they compare only between sites with like neighbours, and to about 0.03 electron. A positive imbalance makes Vzz more positive, but uneven p orbitals, which aren't counted, often outweigh it.", "The isomer shift is against Ir metal, from the density at the nucleus by a straight line that is fitted to the measured shifts of 7 sites. So few sites make the known error itself unsure, and five of them are complex ions, which we calculated in salts of our own choice.", "The remaining notes are on the crystal's structure and ground state.", "The magnetic order is undecided, since the lowest states are too close to rank with confidence. DFT often gives a metal weak moments that the real one lacks, so this one's may not be real."]}, "run_times": {"this_property": ["r²SCAN single point with electric field gradients (16 atoms, 847 k-points, spin-polarised): 4.0 min on 16 vCPUs (Intel Xeon).", "r²SCAN single point with electric field gradients on a coarser k-mesh as a check (16 atoms, 360 k-points, spin-polarised): 1.9 min on 16 vCPUs (Intel Xeon).", "r²SCAN single point (16 atoms, 800 k-points, spin-polarised): 5.3 min on 16 vCPUs (Intel Xeon).", "Together these used 3.0 vCPU-hours."]}}